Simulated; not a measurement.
{"formula": "YScMgAl", "space_group": "F-43m", "property": "Bader charges", "method": {"name": "r²SCAN, with Bader's analysis of the density", "program": "our DFT code", "known_error": "In our tests on over 100 crystals, our DFT code's and VASP's mean charges of an element differed by 0.01 e in the median, and by about 0.3 e at most, in perchlorates, where our DFT code's match a calculation with all the electrons."}, "notes": ["A Bader charge is not an oxidation state: in a salt it's usually smaller, and in an alloy it also counts how the atoms share the space.", "Our own script averages the atoms' charges, and gives any maximum of the density on a bond between two like atoms of a non-metal or metalloid to those atoms.", "Electrons between the atoms, as in an electride, count as an atom's unless the density has a maximum there."], "structure": {"cell": {"a": 7.151}, "sites": [["Y", "4a", 0, 0, 0], ["Sc", "4b", 0.5, 0.5, 0.5], ["Mg", "4c", 0.25, 0.25, 0.25], ["Al", "4d", 0.75, 0.75, 0.75]], "relaxed_in": "r²SCAN", "starting_structure": "a calculated one from the Alexandria database"}, "values": {"mean_charges_e": {"Y": 1.18, "Sc": 1.2, "Mg": 0.64, "Al": -3.02}, "mean_basin_volumes_Å3": {"Y": 19.3, "Sc": 15.1, "Mg": 13.8, "Al": 43.2}}, "ground_state": {"method": "r²SCAN", "program": "our DFT code", "energy_above_hull_meV_per_atom": 15, "magnetic_order": "none"}, "run_times": {"this_property": ["Our DFT code, r²SCAN single point with Bader charges (4 atoms, 13×13×13 k-mesh): 9 s on 4 vCPUs (AMD EPYC)."]}}